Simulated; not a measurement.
{"formula": "MgCN2", "space_group": "R-3m", "property": "point defect", "of": {"defect": "interstitial N"}, "method": {"name": "HSE06 supercell at one k-point, with the atoms held where r²SCAN left them after a search in PBEsol, and corrected for its size", "program": "VASP 6.6.1, with our DFT code for the band gap and the permittivities, and pydefect 0.10.1 for the correction", "known_error": "This sort of defect wasn't checked systematically, but donors' levels deeper than 0.1 eV were 0.3 eV from measured ones on average, and anion vacancies' 0.5 eV."}, "notes": ["Charges from +1 to −3 were calculated, in a supercell of 60 atoms whose images lie 9.5 Å apart. There, at one mean-value k-point, away from Γ, VASP relaxed 16 defect structures with PBEsol, and then, with r²SCAN, the best at each charge that the defect held. A relaxation stops, often at its first step in the second functional, once it is predicted to gain under 4 meV more in the first or 8 meV in the second, and that gain is counted. One that runs out of steps may have up to 50 meV left. The size correction (after Kumagai and Oba) uses a static permittivity of 6.1 to 12.1 by axis.", "Each charge's spin was chosen in PBEsol, at a k-point that splits degenerate levels, so a higher one may be the true one. Only its likeliest places were calculated, so a lower one may have been missed. Only the nearest neighbours are listed, so longer bonds may be left out.", "The remaining notes are on the crystal's structure and ground state.", "The gap in r²SCAN is typically 20 to 30% too narrow, by our tests."], "caution": "Some of these results are doubtful; see the notes after them.", "values": {"host_band_gap_eV": 5.08, "stable_charges": [1, 0, -1, -3], "transition_levels": [{"charges": "+1/0", "above_valence_band_eV": 0.21, "below_conduction_band_eV": 4.87}, {"charges": "0/-1", "above_valence_band_eV": 2.49, "below_conduction_band_eV": 2.59}, {"charges": "-1/-3", "above_valence_band_eV": 3.85, "below_conduction_band_eV": 1.23}]}, "structure": {"cell": {"a": 3.264, "c": 14.125}, "sites": [["Mg", "3a", 0, 0, 0], ["C", "3b", 0, 0, 0.5], ["N", "6c", 0, 0, 0.4134]], "relaxed_in": "r²SCAN", "starting_structure": "a calculated one from the Materials Project"}, "ground_state": {"method": "r²SCAN", "program": "our DFT code", "energy_above_hull_meV_per_atom": 0, "magnetic_order": "none"}, "notes_on_the_results": {"notes": ["VASP then ran HSE06 on five of the defect's structures and on the perfect cell, with the atoms held. Those are the states that were stable in r²SCAN or might become so, and the hybrid hasn't tested any other charge. The valence-band top is the perfect cell's highest level, moved by r²SCAN's step from its k-point to the true top, and the gap of 5.1 eV is HSE06's by our DFT code.", "As the Fermi level rises through the gap, the defect's charge goes from +1 to 0, then −1, then −3. (+1/0) lies 0.21 eV above the valence-band top and 4.87 eV below the conduction-band bottom. (0/−1) lies 2.49 eV above the valence-band top and 2.59 eV below the conduction-band bottom. (−1/−3) lies 3.85 eV above the valence-band top and 1.23 eV below the conduction-band bottom. It takes more than one electron at once (negative U), and there the charge −2 lies 0.34 eV higher.", "Counting from the valence-band top, the study from r²SCAN's energies, in the same gap, has (+1/0) at 0.32 eV; (0/−1) at 2.46 eV; (−1/−3) at 3.99 eV.", "At a charge of −3, it has 3 C at 1.49 Å and 1 Mg at 2.02 Å. At a charge of −1, it has 1 C at 1.38 Å, 1 N at 1.68 Å and 2 Mg at 2.04 to 2.09 Å, and one N atom has moved 1.0 Å away from it. At a charge of 0, with one unpaired electron and 87% of the atoms' spin on two N, it has 1 C at 1.34 Å, 1 N at 1.45 Å and 1 Mg at 2.01 Å. At a charge of +1, it has 1 N at 1.34 Å and 1 C at 1.39 Å.", "At a charge of +1, HSE06 leaves a force of 1.7 eV/Å, net of any in the perfect cell, on an atom, so that state might gain up to some tenths of an eV by relaxing.", "In the study in r²SCAN, the last hole at a charge of +1 is bound hardly more deeply, if at all, than one that traps itself in the perfect crystal, which gains 0.18 eV with its self-interaction avoided. So it may belong or pass to the host, and that charge may not be stable. HSE06 often makes so wide a gap too narrow, by a few tenths of an eV or, in the widest, by over 2 eV, so levels may lie further from one edge or both than is given, and one just inside the true gap may be missed.", "The remaining notes are on the crystal's structure and ground state.", "Learned potentials relaxed some other structures of this formula and put them higher, and DFT didn't calculate them, so one may still be lower."]}, "run_times": {"this_property": ["Our DFT code, r²SCAN single point (4 atoms, 196 k-points): 2 s on 4 vCPUs (AMD EPYC).", "Our DFT code, HSE06 single point with band energies (4 atoms, 108 k-points, bands at 3 k-points): 5 s on 16 vCPUs (AMD EPYC).", "Our DFT code, r²SCAN single point with band energies (4 atoms, 392 k-points, bands at 4 k-points): 2 s on 4 vCPUs (AMD EPYC).", "Our DFT code, r²SCAN DFPT Γ-point phonons, permittivity and Born charges with their ground state (4 atoms, 196 k-points, 196-point k-mesh for the density and further k-points of its own for the field's response): 5 s on 4 vCPUs (AMD EPYC).", "pydefect, finite-size charge corrections, 22 runs: 2 to 3 s each on 4 vCPUs (AMD EPYC), summing to 45 s.", "Its runs, timed or not, include those on the perfect crystal, and the semilocal search for the defect's structures."]}}